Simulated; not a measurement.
{"formula": "La3BeVS7", "space_group": "P6_3", "property": "lattice thermal conductivity", "of": {"temperature_K": 600}, "method": {"name": "the phonons' Boltzmann equation with three-phonon, four-phonon and isotope scattering but none by spins, and wave-like tunnelling between branches, on forces from r²SCAN", "program": "The DFT code, phono3py 4.13 and FourPhonon 1.3, with our own scripts for the force constants", "known_error": "In our test of r²SCAN near 300 K on 7 crystals with such strongly damped phonons, it was typically a factor of 1.4 from the measured value, and mostly too low. None of those was a metal or a magnet, or held hydrogen."}, "notes": ["The crystal is taken as perfectly ordered, and any mixing of its elements on one kind of site, as in a solid solution, would usually lower the conductivity, and greatly if their masses differ widely.", "The conductivity is a mean over directions, for the perfect lattice as it is at 0 K, whether or not that survives to this temperature.", "The force constants were fitted to the forces in 58 randomly displaced supercells, without the long-range forces of Born charges, for which the crystal's gap in r²SCAN is too narrow.", "The forces are those of the ferromagnetic state that was calculated, at 0 K. Heat that the spins carry is left out, and so is their scattering of phonons. That scattering would lower the lattice's part, above all where the spins are disordered. In our test at 300 K, MnF₂, MnO and MnTe, and NiO and Fe₂O₃ with a U, came out at 0.7 to 1.4 times their measured conductivities, but Cr₂O₃ at 3.4 times.", "The strongest bonds set the cubic forces' share, which says little of a loosely held atom.", "The carriers' medians are weighted by the heat that each mode carries, and that of the free path needn't be the product of the other two. These medians follow whichever modes still carry the heat, so more scattering can raise them.", "Branches are counted from the lowest at each wavevector.", "The phonons' mesh has 275 wavevectors, and a listed mode's share of the heat is that of all its equivalent wavevectors together. The modes nearest Γ also stand for the longer waves that the mesh misses, so their shares, and those of the lowest frequencies, depend on the mesh.", "Tunnelling between branches is in the conductivity, and is left out of the shares of the heat and of the medians.", "An element's sites are numbered in the order in which the structure lists them.", "The heat capacity and the diffusivity too are the vibrations' alone.", "Wavevectors q are in the reciprocal axes of the conventional cell.", "The remaining notes are on the crystal's structure and ground state.", "r²SCAN can choose the wrong magnetic order, or give one to a crystal that really has none."], "caution": "Some of these results are doubtful; see the notes after them.", "structure": {"cell": {"a": 10.167, "c": 6.007}, "sites": [["La", "6c", 0.1419, 0.3908, 0], ["Be", "2b", "1/3", "2/3", 0.4137], ["V", "2a", 0, 0, 0.3001], ["S", "2b", "1/3", "2/3", 0.7634], ["S", "6c", 0.0799, 0.218, 0.5529], ["S", "6c", 0.1119, 0.5916, 0.2856]], "relaxed_in": "r²SCAN", "starting_structure": "a calculated one from the Materials Project"}, "values": {"conductivity_W_per_m_K": 0.97, "conductivity_by_axis_W_per_m_K": {"a": 0.77, "b": 0.77, "c": 1.4}, "isotopically_pure_conductivity_W_per_m_K": 0.97, "conductivity_in_100_nm_grains_W_per_m_K": 0.84, "conductivity_by_axis_within_one_100_nm_grain_W_per_m_K": {"a": 0.66, "b": 0.66, "c": 1.2}, "frequency_below_which_heat_is_carried_in_100_nm_grains_cm-1": {"50%": 41, "90%": 170}, "percent_of_heat_by_the_lowest_three_branches_in_100_nm_grains": 61, "lattice_thermal_diffusivity_mm2_per_s": 0.54, "isochoric_heat_capacity_MJ_per_m3_K": 1.8, "heat_carriers": {"median_free_path_nm": 15, "median_speed_km_per_s": 2.3, "median_lifetime_ps": 6.7, "percent_of_heat_capacity_that_carries_half_the_heat": 0.5}, "frequency_below_which_heat_is_carried_cm-1": {"50%": 40, "90%": 152}, "percent_of_heat_by_frequency_cm-1": {"0 to 25": 29, "25 to 50": 37, "50 to 75": 9, "75 to 100": 7, "100 to 125": 5, "125 to 150": 3, "150 to 175": 3, "175 to 200": 1, "200 to 225": 1, "225 to 250": 1, "over 250": 4}, "percent_of_heat_by_branch": {"1": 20, "2": 24, "3": 23, "4": 2, "5": 2, "6": 1, "7 to 72": 27}, "modes_that_carry_the_most_heat": [{"branch": 3, "at": "q = (1/5, 0, 1/11)", "equivalent_wavevectors": 12, "frequency_cm-1": 41, "speed_km_per_s": 3.9, "lifetime_ps": 6.7, "percent_of_heat": 7.6}, {"branch": 3, "at": "q = (1/5, 0, 0)", "equivalent_wavevectors": 6, "frequency_cm-1": 34, "speed_km_per_s": 4.0, "lifetime_ps": 9.0, "percent_of_heat": 6.8}, {"branch": 2, "at": "q = (1/5, 0, 1/11)", "equivalent_wavevectors": 12, "frequency_cm-1": 24, "speed_km_per_s": 2.5, "lifetime_ps": 13, "percent_of_heat": 6.1}, {"branch": 2, "at": "q = (1/5, 0, 0)", "equivalent_wavevectors": 6, "frequency_cm-1": 21, "speed_km_per_s": 2.6, "lifetime_ps": 15, "percent_of_heat": 5.0}, {"branch": 3, "at": "q = (0, 0, 1/11)", "equivalent_wavevectors": 2, "frequency_cm-1": 23, "speed_km_per_s": 4.4, "lifetime_ps": 24, "percent_of_heat": 4.8}, {"branch": 1, "at": "q = (1/5, 0, 1/11)", "equivalent_wavevectors": 12, "frequency_cm-1": 22, "speed_km_per_s": 2.2, "lifetime_ps": 12, "percent_of_heat": 4.4}, {"branch": 1, "at": "q = (1/5, 0, 0)", "equivalent_wavevectors": 6, "frequency_cm-1": 19, "speed_km_per_s": 2.3, "lifetime_ps": 16, "percent_of_heat": 4.2}, {"branch": 1, "at": "q = (1/5, 0, 2/11)", "equivalent_wavevectors": 12, "frequency_cm-1": 30, "speed_km_per_s": 2.3, "lifetime_ps": 7.6, "percent_of_heat": 2.4}], "heat_capacity_weighted_anharmonic_linewidth_percent_of_frequency": 4.2, "cubic_forces_at_classical_thermal_displacements_percent_of_harmonic": 26, "four_phonon_percent_of_heat_carrying_phonons_scattering": 9, "tunnelling_percent_of_conductivity": 27}, "ground_state": {"method": "r²SCAN", "program": "dft", "energy_above_hull_meV_per_atom": 27, "magnetic_order": "ferromagnetic", "kind_of_order_is_decided_in_this_method": false}, "notes_on_the_results": {"notes": ["The conductivity would be 7% higher without four-phonon scattering, and unchanged in the relaxation-time approximation.", "Our own correction for the longest sound waves, which phono3py's mesh samples poorly, gives 12% of the conductivity.", "The grains' walls are taken to scatter every phonon. The conductivity in grains includes 0.26 W/(m K) of tunnelling, which was calculated again with the walls' scattering added to the modes' widths. The values by axis within one grain include tunnelling.", "Tunnelling isn't calculated again for the mean values without four-phonon scattering and with one isotope of each element, but is held at 0.26 W/(m K).", "By the fitted force constants, the lowest optical mode at Γ is 56 cm⁻¹, moving the atoms mostly perpendicular to c, with 72% of its kinetic energy on La and 22% on S (16% on S2); and the lowest mode of the waves that double the cell, at M, is 37 cm⁻¹, moving the atoms mostly perpendicular to c, with 76% of its kinetic energy on La and 23% on S (12% on S3). Under 40 cm⁻¹ the fit can be off by tens of cm⁻¹, and can hide a weak instability. A mode can be low because its atoms are heavy, so these shares needn't show which atom is held most loosely.", "At 600 K its phonons are strongly damped. Heat then also shifts their frequencies, which is left out, and can change the value by a third or more.", "A separate calculation of its harmonic spectrum, by frozen waves, found no imaginary mode at its own wavevectors.", "The remaining notes are on the crystal's structure and ground state.", "The magnetic order is undecided, since the lowest states are too close to rank with confidence.", "A distortion to a lower symmetry shifts atoms by up to 0.02 Å, which is averaged out in the structure that is given.", "Calculated moments can open a gap as narrow as this crystal's in one that is really a metal, as r²SCAN's do in TaSe₂, though a real gap may also be wider."]}, "run_times": {"this_property": ["Drawing of randomly displaced supercells: 2 s on 4 vCPUs (AMD EPYC).", "r²SCAN single point, 62 runs (spin-polarised): from 2.1 min (72 atoms, 12 k-points) to 19 min (120 atoms, 24 k-points) on 16 vCPUs (AMD EPYC), summing to 6.4 h.", "phono3py and FourPhonon, phonon Boltzmann transport with three-phonon scattering and randomly sampled four-phonon processes, after a fit of force constants to given forces (24 atoms, 275 three-phonon q-points): 3.6 min on 16 vCPUs (AMD EPYC).", "Together these used 103 vCPU-hours."]}}